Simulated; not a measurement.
{"formula": "ZnTa2N4", "space_group": "Fd-3m", "property": "surface energy and band edges", "of": {"face": "(1 0 0)", "termination": "half a plane of Zn, with 2 N at 1.00 Å beneath it as cut"}, "method": {"name": "r²SCAN on a slab, with HSE06 for the band edges that are marked so", "program": "dft", "known_error": "In our tests on ten faces, ionisation energies were on average 0.4 eV off in HSE06 and 0.8 in r²SCAN, and up to 1.1 and 1.7 too low (MgO), and seven faces' affinities 0.3 and 0.4 eV off on average, and up to 0.9 and 1.2; the surface energy is untested."}, "notes": ["The band edges are the crystal's own, and leave out the face's states in the gap.", "The cut leaves half of one plane on each side, and a face that ends in a whole plane can have very different values.", "The cut breaks 10.5 Ta–N (2.09 Å) and 5.3 Zn–N (2.05 Å) bonds per nm², for the two new faces together.", "The slab is bare and stoichiometric. A learned potential (PET-OMat) chose its cut and starting positions, from which r²SCAN relaxed it, with its middle held. A reconstruction may have been missed.", "The values leave out spin–orbit coupling."], "caution": "Some of these results are doubtful; see the notes after them.", "values": {"surface_energy_J_per_m2": 1.42, "ionisation_energy_eV": 5.38, "electron_affinity_eV": 4.82, "ionisation_energy_hse06_eV": 5.78, "electron_affinity_hse06_eV": 4.65, "gap_at_face_eV": 0.24, "filled_surface_states_above_valence_top_eV": 0.32, "tensile_surface_stress_averaged_over_directions_N_per_m": -0.9, "outer_atoms_move_out_from_slab_middle_A": {"Zn": -0.63}}, "structure": {"origin_choice": 2, "cell": {"a": 8.728}, "sites": [["Zn", "8a", 0.125, 0.125, 0.125], ["Ta", "16d", 0.5, 0.5, 0.5], ["N", "32e", 0.2609, 0.2609, 0.2609]], "relaxed_in": "r²SCAN", "starting_structure": "a calculated one from the Alexandria database", "slab": {"atoms": 140, "thickness_A": 21.8, "surface_cell": {"a": 8.73, "b": 8.73, "gamma": 90.0}}}, "ground_state": {"method": "r²SCAN", "program": "dft", "energy_above_hull_meV_per_atom": 30, "magnetic_order": "none"}, "notes_on_the_results": {"notes": ["The surface stress isn't converged with thickness: a thinner slab gives -1.1 N/m.", "The remaining notes are on the crystal's structure and ground state.", "At its size, the gap in r²SCAN is typically 20 to 40% too narrow, by our tests, and can be under half the real one."]}, "run_times": {"this_property": ["The learned potential PET-OMat, first guess at the structure, which DFT may not use (14 atoms): 11 s on 4 vCPUs (AMD EPYC).", "The learned potential PET-OMat, screening and relaxations of candidate slabs, 3 runs (at most 128 atoms): from 2.6 min (1 face) to 10 min (8 faces) on 16 vCPUs, summing to 17 min.", "r²SCAN single point, 12 runs (cell with vacuum): from 20 s (84 atoms, 4 k-points) to 93 s (70 atoms, 81 k-points) on 16 vCPUs (AMD EPYC), summing to 9.3 min.", "r²SCAN single point, 7 runs: from 15 s (14 atoms, 200 k-points) to 77 s (14 atoms, 1,215 k-points) on 4 vCPUs (AMD EPYC), summing to 4.9 min.", "r²SCAN relaxation in a fixed cell, 8 runs (cell with vacuum): from 35 s (56 atoms, 12 k-points, 7 steps) to 1.9 min (140 atoms, 9 k-points, 10 steps) on 16 vCPUs (AMD EPYC), summing to 8.2 min.", "r²SCAN single point with band energies, 4 runs (cell with vacuum): from 78 s (112 atoms, 15 k-points, bands at 14 k-points) to 3.2 min (140 atoms, 16 k-points, bands at 16 k-points) on 16 vCPUs (AMD EPYC), summing to 7.2 min.", "r²SCAN single point with band energies (14 atoms, 5×5×5 k-mesh, bands at 1 k-point): 5 s on 4 vCPUs (AMD EPYC).", "HSE06 single point, 5 runs: from 16 s (14 atoms, 5×5×5 k-mesh) to 3.4 min (84 atoms, 6 k-points, cell with vacuum) on 16 vCPUs (AMD EPYC), summing to 9.5 min.", "Together these used 14 vCPU-hours.", "These runs were for 5 cuts of its faces together."]}}